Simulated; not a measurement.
{"formula": "CsRb2LuTe3", "space_group": "C2/m", "property": "orbital make-up of the electronic states", "method": {"name": "r²SCAN+rVV10, with Löwdin's projections of the states", "program": "our DFT code", "known_error": "In our tests on 61 crystals, our DFT code and VASP agreed within 0.05 eV on a centre and 1 point on a share nine times in ten, but another choice of orbitals often changes a share by 10 to 60% of itself, and typically moves a centre by 0.1 eV, or by 0.3 for an early metal's d and 0.7 for a metal's p."}, "notes": ["Our DFT code projects the states on free atoms' orbitals, made orthogonal by Löwdin's method, and our own script averages over energy, so counts and shares are approximate.", "A shell's centre is the mean energy of the middle 80% of its filled states, over all its element's atoms, and its marks are the means around their 10% and 90% points. Its count includes its share of the bonds, so a formally empty shell has one too.", "Energies are from the valence-band top, and states are counted down to −12 eV, or −17 for Cs 5p, Rb 4p, Lu 5d, Te 5s and Te 5p. A shell may have gaps between its marks, so its centre is a mean and needn't be a level. Weight in a distant band can pull a mark far out, and the centre too.", "The shares of the highest filled and the lowest empty state are means over any states that are degenerate with them. Those within 0.3 eV can differ, since a flatter band nearby can outweigh that state.", "The rest of the states lies in shells that aren't named, such as most elements' outer s, or in no orbital, as between the atoms. Most metals' empty p shells aren't projected on, so their neighbours' counts and shares take in part of that weight.", "The empty d shell of Cs isn't projected on, so the other atoms' shares take in part of that weight.", "The d shell of Lu is wide enough to take in part of the neighbours' states, so its weight in the filled states can be too high.", "r²SCAN puts Lu's filled 4f levels too high, so their centre is too shallow.", "These states are calculated without spin–orbit coupling, which would split Cs 5p, Lu 4f, Rb 4p and Te 5p.", "The remaining notes are on the crystal's structure and ground state.", "The gap in r²SCAN+rVV10 is typically 20 to 30% too narrow, by our tests.", "With spin–orbit coupling a gap in r²SCAN+rVV10 is usually too narrow, so it needn't be nearer the real one than the gap without."], "values": {"filled_shells": {"Cs 5p": {"electrons_per_atom": 6.0, "centre_eV": -7.92, "lower_mark_eV": -8.2, "upper_mark_eV": -7.8}, "Rb 4p": {"electrons_per_atom": 6.0, "centre_eV": -10.91, "lower_mark_eV": -11.2, "upper_mark_eV": -10.8}, "Lu 5d": {"electrons_per_atom": 1.9, "centre_eV": null, "lower_mark_eV": null, "upper_mark_eV": -0.5}, "Lu 4f": {"electrons_per_atom": 14.0, "centre_eV": -4.15, "lower_mark_eV": -4.2, "upper_mark_eV": -4.1}, "Te 5s": {"electrons_per_atom": 1.8, "centre_eV": -9.36, "lower_mark_eV": -10.0, "upper_mark_eV": -8.7}, "Te 5p": {"electrons_per_atom": 5.0, "centre_eV": -0.8, "lower_mark_eV": -1.9, "upper_mark_eV": -0.2}}, "shares_within_0.3_eV_of_the_valence_band_top_percent": {"Te 5p": 95, "Lu 5d": 2, "the rest": 3}, "shares_within_0.3_eV_of_the_conduction_band_bottom_percent": {"Lu 5d": 70, "Te 5p": 3, "Te 5s": 2, "the rest": 25}, "shares_of_the_highest_filled_state_percent": {"Te 5p": 96, "Lu 5d": 1, "the rest": 3}, "shares_of_the_lowest_empty_state_percent": {"Lu 5d": 71, "Te 5p": 2, "Te 5s": 1, "the rest": 26}}, "structure": {"cell": {"a": 9.901, "b": 15.495, "c": 9.012, "beta": 100.63}, "sites": [["Cs", "4g", 0, 0.1742, 0], ["Rb", "4h", 0, 0.2443, 0.5], ["Rb", "4i", 0.3899, 0, 0.1313], ["Lu", "4i", 0.1758, 0, 0.6403], ["Te", "4i", 0.1068, 0, 0.3129], ["Te", "8j", 0.1904, 0.3505, 0.2282]], "relaxed_in": "r²SCAN+rVV10", "starting_structure": "a calculated one, made by putting other elements into a structure from the Materials Project or the Crystallography Open Database and relaxing it with the learned potential PET-OMat"}, "ground_state": {"method": "r²SCAN+rVV10", "program": "our DFT code", "energy_above_hull_meV_per_atom": 66, "magnetic_order": "none"}, "notes_on_the_results": {"notes": ["Part of Lu 5d lies far down, among the s bands, which pull its lower mark down to −8.5 eV, and can pull its centre too, which comes out at −1.62 eV, so neither is given as a value.", "The highest energy at which Cs 5p holds most of the states is −7.82 eV, and the next band begins 3.60 eV above that. The highest energy at which Rb 4p holds most of the states is −10.72 eV, and the next band begins 0.70 eV above that."]}, "run_times": {"this_property": ["Our DFT code, r²SCAN+rVV10 single point with density of states (14 atoms, 3×3×3 k-mesh, 7×7×7 k-mesh for the density of states): 2.5 min on 16 vCPUs (Intel Xeon)."]}}